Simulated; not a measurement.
{"formula": "C24H21F2NO3", "space_group": "P1", "property": "Bader charges", "method": {"name": "r²SCAN+rVV10, with Bader's analysis of the density", "program": "our DFT code", "known_error": "In our tests on over 100 crystals, our DFT code's and VASP's mean charges of an element differed by 0.01 e in the median, and by about 0.3 e at most, in perchlorates, where our DFT code's match a calculation with all the electrons."}, "notes": ["Sites are numbered by element in the order of the structure's list, and are given only where an element's atoms differ by 0.05 e or more.", "A Bader charge is not an oxidation state: in a salt it's usually smaller, and in an alloy it also counts how the atoms share the space.", "Our own script averages the atoms' charges, and gives any maximum of the density on a bond between two like atoms of a non-metal or metalloid to those atoms.", "The remaining notes are on the crystal's structure and ground state.", "In a crystal of molecules, the gap in r²SCAN+rVV10 was typically 35 to 45% narrower than by G₀W₀ in our tests."], "structure": {"cell": {"a": 5.932, "b": 7.43, "c": 11.054, "alpha": 72.11, "beta": 88.83, "gamma": 87.02}, "sites": [["C", "1a", 0, 0, 0], ["C", "1a", 0.0102, 0.6118, 0.2632], ["C", "1a", 0.0716, 0.6303, 0.4749], ["C", "1a", 0.1461, 0.5779, 0.3694], ["C", "1a", 0.1777, 0.77, 0.8589], ["C", "1a", 0.2022, 0.3619, 0.66], ["C", "1a", 0.2121, 0.9083, 0.0293], ["C", "1a", 0.2165, 0.5727, 0.5915], ["C", "1a", 0.2481, 0.1284, 0.3119], ["C", "1a", 0.2639, 0.4273, 0.8643], ["C", "1a", 0.2725, 0.6406, 0.7868], ["C", "1a", 0.3, 0.7956, 0.9584], ["C", "1a", 0.3138, 0.0677, 0.4384], ["C", "1a", 0.3446, 0.308, 0.779], ["C", "1a", 0.3868, 0.2417, 0.2179], ["C", "1a", 0.4108, 0.3739, 0.9815], ["C", "1a", 0.5201, 0.1205, 0.4689], ["C", "1a", 0.5941, 0.2929, 0.252], ["C", "1a", 0.6608, 0.2319, 0.3787], ["C", "1a", 0.7219, 0.7574, 0.3661], ["C", "1a", 0.8004, 0.7012, 0.2644], ["C", "1a", 0.8591, 0.7204, 0.4725], ["C", "1a", 0.8778, 0.9784, 0.8997], ["C", "1a", 0.9659, 0.863, 0.8306], ["H", "1a", 0.0658, 0.5725, 0.1805], ["H", "1a", 0.025, 0.3316, 0.6838], ["H", "1a", 0.087, 0.4013, 0.8913], ["H", "1a", 0.0878, 0.0875, 0.2855], ["H", "1a", 0.1384, 0.271, 0.0863], ["H", "1a", 0.2087, -0.0206, 0.5122], ["H", "1a", 0.2587, 0.2818, 0.5965], ["H", "1a", 0.312, 0.5085, 0.3702], ["H", "1a", 0.3071, 0.9248, 0.1075], ["H", "1a", 0.335, 0.1576, 0.83], ["H", "1a", 0.394, 0.6024, 0.5641], ["H", "1a", 0.4508, 0.6699, 0.762], ["H", "1a", 0.4673, 0.7286, 0.9806], ["H", "1a", 0.5218, 0.3358, 0.7536], ["H", "1a", 0.5567, 0.8282, 0.3613], ["H", "1a", 0.7001, 0.3826, 0.1804], ["H", "1a", 0.7127, 0.0493, 0.877], ["H", "1a", 0.8198, 0.272, 0.4069], ["H", "1a", 0.7898, 0.193, 0.0335], ["H", "1a", 0.801, 0.7619, 0.554], ["H", "1a", 0.8688, 0.8459, 0.7534], ["O", "1a", 0.1439, 0.6791, 0.6738], ["O", "1a", 0.6182, 0.3869, 0.9723], ["O", "1a", 0.9189, 0.1072, 0.0732], ["N", "1a", 0.3001, 0.3073, 0.0935], ["F", "1a", 0.5867, 0.0603, 0.592], ["F", "1a", 0.6656, 0.7344, 0.1621]], "relaxed_in": "r²SCAN+rVV10", "starting_structure": "a measured one from the Crystallography Open Database"}, "values": {"mean_charges_e": {"C": 0.17, "H": 0.11, "O": -1.2, "N": -1.34, "F": -0.7}, "charges_of_unlike_sites_e": {"C1": 0.5, "C2": 0.0, "C3": -0.02, "C4": -0.04, "C5": -0.03, "C6": 0.02, "C7": -0.03, "C8": 0.52, "C9": -0.03, "C10": 0.01, "C11": 0.53, "C12": -0.05, "C13": -0.01, "C14": 0.01, "C15": 0.37, "C16": 1.49, "C17": 0.45, "C18": 0.0, "C19": 0.01, "C20": 0.0, "C21": 0.46, "C22": -0.03, "C23": -0.02, "C24": -0.02, "H1": 0.08, "H2": 0.01, "H3": 0.03, "H4": 0.09, "H5": 0.49, "H6": 0.11, "H7": 0.03, "H8": 0.06, "H9": 0.07, "H10": 0.04, "H11": 0.01, "H12": 0.03, "H13": 0.07, "H14": 0.01, "H15": 0.08, "H16": 0.1, "H17": 0.06, "H18": 0.09, "H19": 0.64, "H20": 0.07, "H21": 0.08, "O1": -1.13, "O2": -1.26, "O3": -1.23}, "mean_basin_volumes_Å3": {"C": 9.6, "H": 6.1, "O": 15.4, "N": 13.3, "F": 16.2}}, "ground_state": {"method": "r²SCAN+rVV10", "program": "our DFT code", "energy_above_hull_meV_per_atom": 212, "magnetic_order": "none"}, "notes_on_the_results": {"notes": ["The basins leave out 3% of the cell, where the density is under 0.001 electrons per bohr³.", "The remaining notes are on the crystal's structure and ground state.", "Its volume ends 7% smaller than in the measured structure from which it began. The calculation leaves out thermal and zero-point expansion."]}, "run_times": {"this_property": ["Our DFT code, r²SCAN+rVV10 single point with Bader charges (51 atoms, 96 k-points): 57 s on 16 vCPUs (AMD EPYC)."]}}